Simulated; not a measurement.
{"formula": "MgSnN2", "space_group": "Pna2_1", "property": "electronic permittivity and Born charges", "method": {"name": "HSE06 perturbation theory, with the ions held, on the structure from r²SCAN", "program": "dft", "known_error": "In our tests of HSE06 on 19 crystals without moments, the electronic permittivity was typically 2% from the measured one, and at worst 35% too low."}, "notes": ["The indices and the reflectance, at normal incidence, hold well below the gap and above the vibrations, and the polarisability is by Clausius and Mossotti's relation. A single permittivity is a mean over directions, and the single index and the reflectance follow from the mean electronic permittivity. The principal indices are listed lowest first, and the birefringence is their spread.", "Tensors have x along a and y in the plane of a and b, and a Born tensor is that of the atom at its site's listed position, with a row for each direction of the field. An element's sites are numbered in the structure's order.", "The structure's stability wasn't tested in HSE06.", "The values leave out spin–orbit coupling.", "The remaining notes are on the crystal's structure and ground state.", "The gap in r²SCAN is typically 20 to 30% too narrow, by our tests."], "structure": {"cell": {"a": 5.913, "b": 6.878, "c": 5.477}, "sites": [["Mg", "4a", 0.0831, 0.1245, 0], ["Sn", "4a", 0.0834, 0.6257, 0.0029], ["N", "4a", 0.0788, 0.622, 0.3821], ["N", "4a", 0.0852, 0.1276, 0.3844]], "relaxed_in": "r²SCAN", "starting_structure": "a calculated one from the Materials Project"}, "values": {"electronic_permittivity": 5.18, "refractive_index": 2.28, "principal_refractive_indices": [2.238, 2.287, 2.304], "birefringence": 0.066, "reflectance_below_the_gap": 0.152, "electronic_polarisability_Å3_per_formula_unit": 7.74, "electronic_permittivity_tensor": [[5.23, 0, 0], [0, 5.01, 0], [0, 0, 5.31]], "born_charges_e": [{"site": "Mg", "mean": 1.9, "tensor": [[1.8, 0.23, 0.06], [-0.1, 1.96, 0.16], [-0.12, -0.18, 1.95]]}, {"site": "Sn", "mean": 3.26, "tensor": [[3.33, -0.49, -0.08], [0.3, 3.04, -0.44], [0.24, 0.4, 3.4]]}, {"site": "N1", "mean": -2.57, "tensor": [[-2.23, 0.01, 0.09], [-0.27, -2.5, 0.27], [0.11, 0.29, -2.98]]}, {"site": "N2", "mean": -2.59, "tensor": [[-2.91, 0.2, -0.06], [0.38, -2.5, -0.09], [0.01, -0.08, -2.37]]}]}, "ground_state": {"method": "r²SCAN", "program": "dft", "energy_above_hull_meV_per_atom": 0, "magnetic_order": "none"}, "notes_on_the_results": {"notes": ["The field's k-mesh was a little too coarse. So the response is corrected by two thirds of the change that r²SCAN shows from that mesh to a converged one, since HSE06's electronic permittivity changed by about that share in our tests. Uncorrected, its mean is 5.10."]}, "run_times": {"this_property": ["HSE06 single point (16 atoms, 24 k-points): 42 s on 16 vCPUs (Intel Xeon).", "HSE06 DFPT permittivity and Born charges with their ground state (16 atoms, 24 k-points): 14 min on 16 vCPUs (Intel Xeon).", "r²SCAN DFPT permittivity and Born charges with their ground state, 2 runs (16 atoms): 23 s (24 k-points) and 2.1 min (72 k-points, 1,440-point k-mesh for the field's response in a reduced basis) on 16 vCPUs (AMD EPYC).", "Together these used 4.7 vCPU-hours."]}}